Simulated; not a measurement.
{"material": "I4/m XeIF₇(112) on F-43m InAs(110)", "family": "junctions of semiconductors and insulators", "design": {"substrate": "InAs", "film": "XeIF7", "fit": 1}, "method": "One abrupt interface between two stoichiometric slabs in vacuum, at 0 K, with the film strained to the substrate. Indices are on the axes of each space group's standard setting. Each crystal was relaxed beforehand in r²SCAN+rVV10 in VASP. The learned potential PET-MAD ranked its faces and endings, and with D3 chose the arrangement, and but for magnetic metals and some other magnets set the film's thinning and inner displacements and each slab's far face, which DFT holds as they are. r²SCAN+rVV10 in our DFT code (PAW, 480 eV, dipole correction) relaxed up to 6 Å on each side of the interface, and the same atoms of each slab alone, for up to three pairs of endings. The values are those of the pair with the highest work of separation less the cost of its two cuts, which is the potential's less what the bare slabs gain in DFT. Band edges are those of the unstrained bulk crystals in HSE06, plus any spin–orbit shift from r²SCAN in VASP, lined up by the atoms' potentials in each slab's middle, and followed to the interface along any field there.", "check_against_measurements": {"summary": "The valence offsets were compared with published measurements on 103 pairs, whatever face was measured, and the conduction offsets on 40, many of them derived from measured gaps. They were 0.91 and 0.93 eV off (root mean square). Half of the valence offsets were within 0.38 eV, but 19 missed by over 1 eV, and the worst by 3.9 eV. Sorted afterwards, those with a face that is said to be made neutral by a partly filled plane, or with a warning of a field, did no better than predicting no change, and those with a gap of over 6 eV were about 1.2 eV off. The work and the dipole are unchecked. About a fifth of the library was added after this comparison: most of its magnets, ordered alloys and semimetals, every crystal of over 24 atoms, and those with Pr, Nd or a noble gas.", "properties": {"valence offset": {"bar": "missed, with a mean error in a change of 0.92 eV, against a bar of 0.35 and 1.76 for predicting no change", "least_change_taken_as_resolved": "0.95 eV"}, "conduction offset": {"bar": "missed, with a mean error in a change of 0.70 eV, against a bar of 0.35 and 1.42 for predicting no change", "least_change_taken_as_resolved": "0.95 eV"}}}, "known_limit": "Our DFT code often warns that a k-mesh, which is shifted off Γ, lacks the crystal's symmetry. For 107 bulk crystals with that warning, the HSE06 gaps were within 0.1 eV of VASP's. Its effect on the slabs is untested.", "warnings": ["Nothing tests how far the two crystals would react in time, or whether this interface could be grown. Other faces, endings or oxygen contents can give very different values."], "caution": "Some of these results are doubtful; see the notes after them.", "substrate": {"formula": "InAs", "space_group": "F-43m", "lattice_lengths_A": [6.088, 6.088, 6.088], "face": "(110)", "cells_in_the_ending": 1, "outer_planes_before_relaxing": "InAs, InAs at 2.2 Å", "on_the_relaxed_bare_face": "each element's outermost atom lies at a depth of 0.0 Å for As and 0.7 Å for In", "hse06_gap_eV": 0.29, "r2scan_rvv10_gap_without_spin_orbit_coupling_eV": 0.12, "spin_orbit_coupling_included": true, "bare_ionisation_energy_eV": 5.13, "bare_electron_affinity_eV": 4.84}, "film": {"formula": "XeIF7", "space_group": "I4/m", "lattice_lengths_A": [7.415, 7.415, 10.536], "face": "(112)", "cells_in_the_ending": 1, "outer_planes_before_relaxing": "F₃, F₂ at 0.5 Å, IF₂ at 0.9 Å, Xe₂ at 1.3 Å", "on_the_relaxed_bare_face": "each element's outermost atom lies at a depth of 0.0 Å for F, 1.3 Å for I and 1.8 Å for Xe", "note": "The lattice lengths are the unstrained crystal's, and the bare levels the strained film's.", "hse06_gap_eV": 4.69, "r2scan_rvv10_gap_without_spin_orbit_coupling_eV": 3.56, "spin_orbit_coupling_included": true, "bare_ionisation_energy_eV": 9.44, "bare_electron_affinity_eV": 4.75}, "fit": "1 cell of XeIF₇(112) on 3 of InAs(110), with [11-1] along [1-1-2], in 78.6 Å² and 156 atoms; the film is strained by +0.5% and +0.3% in the plane and −0.8% along its normal", "values": {"valence_offset_eV": -2.9, "conduction_offset_eV": 1.5, "work_of_separation_J_per_m2": 0.91, "shortest_distance_across_A": 1.78, "interface_dipole_eV": 1.41, "alignment": "straddling (type I), with the lower conduction edge in InAs and the higher valence edge in InAs"}, "standard_errors": {}, "definitions": {"valence_offset_eV": "The film's valence edge less the substrate's.", "conduction_offset_eV": "The film's conduction edge less the substrate's.", "work_of_separation_J_per_m2": "The energy to part the interface into two relaxed slabs, with the film still strained.", "shortest_distance_across_A": "The shortest distance between an atom of the substrate and one of the film.", "interface_dipole_eV": "How far joining raises the film's levels against the substrate's, from where a common vacuum level puts them."}, "search": ["the learned potential PET-MAD, with D3's dispersion, relaxed 32 placings, and has a work of separation of 0.97 J/m² for this one", "InAs ends, before relaxing and in one cell of its face, in InAs, InAs at 2.2 Å", "XeIF₇ ends, before relaxing and in one cell of its face, in F₃, F₂ at 0.5 Å, IF₂ at 0.9 Å, Xe₂ at 1.3 Å"], "other_endings": [], "bonding": "shortest distance across 1.78 Å (F–As, the film's atom first); contacts within 1.17 times their covalent radii and 0.7 Å of both atoms' shortest: F–As 1.3 per nm² at 1.78 Å, F–In 1.3 per nm² at 2.10 Å", "structure": {"cell_A": [[4.305, 6.088, 0.0], [-8.609, 6.088, 0.0], [0.0, 0.0, 56.0]], "symbols": "In As In As In As In As In As In As In As In As In As In As In As In As In As In As In As In As In As In As In As In As In As In As In As In As In As In As In As In As In As In As In As In As In As F F F F F F F I Xe Xe I F F F F F F F F F F F F F F I Xe Xe I F F F F F F F F F F F F F F I Xe Xe I F F F F F F F F F F F F F F I Xe Xe I F F F F F F F F F F F F F F I Xe Xe I F F F F F F F", "substrate_atoms": 66, "positions_from_the_learned_potential_A": [[-4.3, 6.52, 7.49], [-2.15, 7.81, 6.76], [-2.14, 9.12, 9.07], [-4.3, 10.64, 9.2], [-4.3, 6.11, 11.35], [-2.15, 7.64, 11.29], [-2.15, 9.13, 13.47], [-4.3, 10.65, 13.47], [-4.3, 6.09, 15.62], [-2.15, 7.61, 15.62], [-2.15, 9.13, 17.77], [-4.3, 4.57, 17.77], [-4.3, 6.09, 19.92], [-2.15, 7.61, 19.92], [-2.15, 9.13, 22.07], [-4.3, 10.65, 22.07], [-4.35, 6.12, 24.21], [-2.15, 7.6, 24.23], [-2.19, 9.06, 26.44], [-4.33, 10.57, 26.3], [-4.37, 6.28, 28.32], [-2.27, 7.82, 28.78], [0.0, 0.43, 7.49], [-6.45, 7.81, 6.76], [-6.45, 9.12, 9.07], [0.01, 4.55, 9.2], [0.0, 0.02, 11.35], [-6.45, 7.64, 11.29], [-6.46, 9.13, 13.47], [0.0, 4.57, 13.47], [-4.3, 12.18, 15.62], [-6.46, 7.61, 15.62], [2.15, 3.04, 17.77], [-4.3, 10.65, 17.77], [0.0, 0.0, 19.92], [-6.46, 7.61, 19.92], [2.15, 3.04, 22.07], [0.0, 4.57, 22.07], [-8.57, 6.08, 24.23], [-6.48, 7.67, 24.27], [-6.45, 9.01, 26.58], [0.07, 4.57, 26.37], [-8.48, 6.03, 28.41], [-6.51, 7.72, 28.85], [0.0, 6.52, 7.49], [-2.15, 1.72, 6.76], [-2.14, 3.03, 9.07], [-4.3, 4.55, 9.2], [0.0, 6.11, 11.35], [-2.15, 1.55, 11.29], [-2.15, 3.04, 13.47], [-4.3, 4.57, 13.47], [-0.0, 6.09, 15.62], [2.15, 7.61, 15.62], [-2.15, 3.04, 17.77], [-0.0, 4.57, 17.77], [0.0, 6.09, 19.92], [2.15, 7.61, 19.92], [-2.15, 3.04, 22.07], [-4.3, 4.57, 22.07], [0.01, 6.09, 24.22], [2.18, 7.59, 24.17], [-2.15, 3.2, 26.18], [-4.37, 4.56, 26.34], [-0.18, 6.45, 28.18], [-2.1, 1.49, 28.14], [1.55, 3.58, 48.48], [-3.19, 10.37, 49.24], [-2.7, 2.03, 48.5], [-0.47, 6.8, 48.5], [3.32, 5.79, 48.57], [-0.78, 9.19, 48.05], [-5.35, 7.59, 47.88], [-4.47, 10.32, 47.81], [-4.19, 6.06, 47.29], [0.13, 2.93, 47.22], [0.26, 7.85, 47.16], [-3.0, 4.49, 46.75], [-3.28, 9.19, 46.81], [1.07, 6.17, 46.72], [-7.65, 5.53, 47.08], [3.18, 4.52, 46.17], [-1.33, 7.27, 46.25], [-1.34, 2.29, 45.96], [-5.04, 3.7, 44.92], [-0.73, 4.9, 44.85], [-4.96, 8.11, 44.69], [-7.02, 6.82, 44.61], [-3.11, 5.99, 44.41], [1.3, 3.12, 44.19], [0.95, 7.59, 44.18], [-2.3, 4.32, 43.92], [2.2, 6.1, 43.61], [-2.13, 9.14, 43.58], [-6.25, 7.89, 43.29], [-5.16, 10.69, 43.05], [-1.22, 3.0, 43.05], [-5.42, 6.2, 42.87], [-1.57, 5.42, 42.61], [-3.6, 4.15, 42.53], [0.79, 1.25, 42.38], [-3.52, 8.47, 42.26], [1.43, 3.75, 41.22], [-2.88, 10.99, 41.13], [-2.79, 2.0, 40.97], [-0.51, 6.82, 40.9], [3.34, 6.04, 40.64], [-0.86, 9.25, 40.46], [-5.48, 7.62, 40.48], [-4.44, 10.44, 40.22], [-4.25, 6.11, 39.92], [0.04, 3.07, 39.9], [0.22, 7.91, 39.6], [-3.0, 4.61, 39.37], [-3.36, 9.1, 39.36], [1.04, 6.21, 39.19], [-3.71, 11.53, 38.92], [2.87, 4.16, 38.85], [-1.36, 7.35, 38.69], [-1.36, 2.39, 38.57], [-5.02, 3.76, 37.53], [-0.71, 4.92, 37.45], [-4.93, 8.11, 37.29], [-6.96, 6.83, 37.21], [-3.1, 6.06, 36.96], [1.3, 3.17, 36.77], [0.98, 7.64, 36.79], [-2.28, 4.36, 36.53], [2.3, 6.13, 36.37], [-2.16, 9.2, 36.25], [-6.21, 7.94, 35.91], [-5.04, 10.71, 35.95], [-1.22, 3.07, 35.61], [-5.44, 6.26, 35.38], [-1.51, 5.46, 35.22], [-3.56, 4.14, 35.1], [0.84, 1.3, 34.93], [-3.55, 8.55, 34.93], [3.0, 4.27, 33.38], [-3.41, 11.3, 32.93], [-3.14, 2.77, 32.03], [0.42, 6.78, 33.1], [3.34, 6.26, 31.66], [-1.09, 8.78, 33.34], [-5.61, 7.67, 33.08], [-4.64, 10.56, 31.75], [-4.92, 6.29, 31.83], [0.15, 3.35, 32.0], [-0.43, 7.84, 31.85], [-4.32, 5.01, 30.21], [-3.44, 9.02, 31.95], [0.43, 6.51, 30.59], [-3.22, 11.16, 30.47], [3.12, 4.75, 29.43], [-1.8, 6.53, 32.08], [-2.19, 2.61, 29.5]], "relaxed_positions_A": [[-4.3, 6.52, 7.49], [-2.15, 7.81, 6.76], [-2.14, 9.12, 9.07], [-4.3, 10.64, 9.2], [-4.3, 6.11, 11.35], [-2.15, 7.64, 11.29], [-2.15, 9.13, 13.47], [-4.3, 10.65, 13.47], [-4.3, 6.09, 15.62], [-2.15, 7.61, 15.62], [-2.15, 9.13, 17.77], [-4.3, 4.57, 17.77], [-4.3, 6.09, 19.92], [-2.15, 7.61, 19.92], [-2.15, 9.13, 22.07], [-4.3, 10.65, 22.07], [-4.35, 6.12, 24.21], [-2.17, 7.62, 24.25], [-2.22, 9.08, 26.47], [-4.36, 10.61, 26.33], [-4.38, 6.34, 28.28], [-2.27, 7.83, 28.82], [0.0, 0.43, 7.49], [-6.45, 7.81, 6.76], [-6.45, 9.12, 9.07], [0.01, 4.55, 9.2], [0.0, 0.02, 11.35], [-6.45, 7.64, 11.29], [-6.46, 9.13, 13.47], [0.0, 4.57, 13.47], [-4.3, 12.18, 15.62], [-6.46, 7.61, 15.62], [2.15, 3.04, 17.77], [-4.3, 10.65, 17.77], [0.0, 0.0, 19.92], [-6.46, 7.61, 19.92], [2.15, 3.04, 22.07], [0.0, 4.57, 22.07], [-8.58, 6.08, 24.21], [-6.48, 7.66, 24.27], [-6.46, 9.02, 26.57], [0.02, 4.54, 26.35], [-8.49, 6.12, 28.4], [-6.51, 7.75, 28.87], [0.0, 6.52, 7.49], [-2.15, 1.72, 6.76], [-2.14, 3.03, 9.07], [-4.3, 4.55, 9.2], [0.0, 6.11, 11.35], [-2.15, 1.55, 11.29], [-2.15, 3.04, 13.47], [-4.3, 4.57, 13.47], [0.0, 6.09, 15.62], [2.15, 7.61, 15.62], [-2.15, 3.04, 17.77], [0.0, 4.57, 17.77], [0.0, 6.09, 19.92], [2.15, 7.61, 19.92], [-2.15, 3.04, 22.07], [-4.3, 4.57, 22.07], [-0.02, 6.09, 24.21], [2.16, 7.58, 24.17], [-2.19, 3.16, 26.2], [-4.38, 4.57, 26.36], [-0.25, 6.41, 28.14], [-2.18, 1.48, 28.2], [1.55, 3.56, 48.5], [-3.2, 10.35, 49.25], [-2.7, 2.0, 48.51], [-0.47, 6.77, 48.51], [3.32, 5.76, 48.58], [-0.78, 9.16, 48.07], [-5.35, 7.56, 47.9], [-4.47, 10.3, 47.83], [-4.19, 6.03, 47.31], [0.12, 2.91, 47.23], [0.26, 7.83, 47.17], [-3.0, 4.47, 46.77], [-3.28, 9.16, 46.83], [1.07, 6.15, 46.73], [-7.65, 5.51, 47.1], [3.18, 4.5, 46.19], [-1.33, 7.24, 46.27], [-1.34, 2.27, 45.98], [-5.05, 3.67, 44.93], [-0.73, 4.87, 44.87], [-4.96, 8.09, 44.71], [-7.02, 6.79, 44.63], [-3.11, 5.97, 44.42], [1.3, 3.1, 44.2], [0.95, 7.57, 44.2], [-2.3, 4.3, 43.94], [2.2, 6.07, 43.62], [-2.13, 9.11, 43.6], [-6.25, 7.87, 43.3], [-5.16, 10.66, 43.07], [-1.22, 2.97, 43.07], [-5.43, 6.17, 42.89], [-1.57, 5.4, 42.62], [-3.6, 4.12, 42.55], [0.79, 1.22, 42.39], [-3.52, 8.44, 42.28], [1.43, 3.72, 41.23], [-2.88, 10.97, 41.15], [-2.79, 1.98, 40.99], [-0.51, 6.8, 40.91], [3.34, 6.02, 40.66], [-0.86, 9.22, 40.47], [-5.48, 7.6, 40.49], [-4.44, 10.41, 40.23], [-4.25, 6.09, 39.94], [0.03, 3.04, 39.91], [0.22, 7.88, 39.62], [-3.0, 4.59, 39.38], [-3.36, 9.07, 39.38], [1.04, 6.19, 39.2], [-3.71, 11.5, 38.94], [2.86, 4.14, 38.86], [-1.36, 7.33, 38.71], [-1.36, 2.37, 38.59], [-5.02, 3.73, 37.54], [-0.71, 4.89, 37.46], [-4.93, 8.08, 37.3], [-6.96, 6.81, 37.23], [-3.1, 6.03, 36.97], [1.3, 3.15, 36.78], [0.98, 7.61, 36.8], [-2.28, 4.34, 36.55], [2.31, 6.11, 36.4], [-2.17, 9.18, 36.27], [-6.22, 7.9, 35.93], [-5.02, 10.71, 36.03], [-1.23, 3.05, 35.64], [-5.44, 6.23, 35.46], [-1.52, 5.42, 35.25], [-3.55, 4.11, 35.15], [0.83, 1.25, 34.99], [-3.56, 8.54, 34.98], [3.04, 4.26, 33.43], [-3.34, 11.21, 33.05], [-3.12, 2.87, 32.14], [0.42, 6.91, 33.21], [3.51, 6.29, 31.8], [-1.07, 8.86, 33.43], [-5.54, 7.59, 33.19], [-4.56, 10.57, 31.82], [-4.87, 6.27, 31.89], [0.14, 3.44, 31.92], [-0.4, 7.94, 31.94], [-4.29, 5.05, 30.27], [-3.44, 8.98, 32.02], [0.51, 6.66, 30.78], [-3.11, 11.13, 30.64], [3.26, 4.81, 29.55], [-1.74, 6.62, 32.17], [-2.34, 2.66, 29.52]], "largest_force_eV_per_A": 0.059}, "notes_on_the_results": {"warnings": ["r²SCAN all but closes InAs's gap, so its edges are less sure.", "The joined cell has rearranged, moving an atom of F in XeIF₇ by 2.2 Å, and another search could end elsewhere.", "The crystals have begun to react or mix, and the values include that. These atoms have lost at least half of their shortest bonds to their own crystal, and are bonded to the other: 1 F of XeIF₇ (from Xe to As).", "XeIF₇ relaxed to a volume 10% under that of the measured structure from which it started.", "This crystal is an adduct of XeF₂ and IF₅ molecules."]}, "run_times": ["structure search with the learned potential PET-MAD and D3 (156 atoms): 721 s on 16 vCPUs (AMD EPYC).", "r²SCAN+rVV10 potentials and edges of a bulk crystal in our DFT code, 2 runs (2 to 18 atoms): 4 to 9 s each on 16 vCPUs (AMD EPYC).", "HSE06 band edges of a bulk crystal in our DFT code, 2 runs (2 to 18 atoms): 6 to 17 s each on 16 vCPUs (AMD EPYC).", "r²SCAN+rVV10 relaxation of a slab in our DFT code, 3 runs (66 to 156 atoms): 72 to 824 s each on 16 vCPUs (Intel Xeon).", "r²SCAN+rVV10 single point of a slab in our DFT code, 3 runs (66 to 156 atoms): 69 to 255 s each on 16 vCPUs (Intel Xeon)."]}